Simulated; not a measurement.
{"formula": "Sr2AgIn3", "space_group": "Cm", "property": "Bader charges", "method": {"name": "r²SCAN, with Bader's analysis of the density", "program": "our DFT code", "known_error": "In our tests on over 100 crystals, our DFT code's and VASP's mean charges of an element differed by 0.01 e in the median, and by about 0.3 e at most, in perchlorates, where our DFT code's match a calculation with all the electrons."}, "notes": ["Sites are numbered by element in the order of the structure's list, and are given only where an element's atoms differ by 0.05 e or more.", "A Bader charge is not an oxidation state: in a salt it's usually smaller, and in an alloy it also counts how the atoms share the space.", "Our own script averages the atoms' charges, and gives any maximum of the density on a bond between two like atoms of a non-metal or metalloid to those atoms.", "Electrons between the atoms, as in an electride, count as an atom's unless the density has a maximum there."], "values": {"mean_charges_e": {"Sr": 1.35, "Ag": -0.83, "In": -0.62}, "charges_of_unlike_sites_e": {"In1": -0.65, "In2": -0.67, "In3": -0.54}, "mean_basin_volumes_Å3": {"Sr": 21.2, "Ag": 30.1, "In": 33.2}}, "structure": {"cell": {"a": 11.721, "b": 4.943, "c": 8.017, "beta": 132.19}, "sites": [["Sr", "2a", 0, 0, 0], ["Sr", "2a", 0.0885, 0, 0.5923], ["Ag", "2a", 0.3786, 0, 0.5782], ["In", "2a", 0.3838, 0, 0.1954], ["In", "2a", 0.6992, 0, 1.0032], ["In", "2a", 0.7161, 0, 0.4092]], "relaxed_in": "r²SCAN", "starting_structure": "a calculated one from the Alexandria database"}, "ground_state": {"method": "r²SCAN", "program": "our DFT code", "energy_above_hull_meV_per_atom": 9, "magnetic_order": "none"}, "run_times": {"this_property": ["Our DFT code, r²SCAN single point with Bader charges (6 atoms, 540 k-points): 59 s on 4 vCPUs (AMD EPYC)."]}}